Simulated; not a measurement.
{"formula": "AgNb3VS8", "space_group": "R3m", "property": "band gap", "method": {"name": "HSE06, without phonons or spin–orbit coupling", "program": "dft", "known_error": "In our tests HSE06 left no gap in two magnets that are measured to have one of about 1 eV or more."}, "notes": ["The calculation keeps the crystal's symmetry, so it could miss a gap that needs orbitals or charges to order, or atoms to pair.", "Spin–orbit coupling, which is left out, can open a gap in a partly filled 4d or 5d shell.", "The remaining notes are on the crystal's structure and ground state.", "Without a U, r²SCAN+rVV10 can turn an insulating sulfide or selenide with moments into a metal, as r²SCAN did GaV₄S₈ in our tests, though most such metals had no gap in HSE06 either.", "r²SCAN+rVV10 can give a metal moments that are too large, or that the real one lacks, and can choose the wrong order."], "caution": "The crystal's structure or ground state is in some doubt; see the notes after the results.", "values": {"band_gap_eV": 0.0}, "structure": {"cell": {"a": 3.32, "c": 75.868}, "sites": [["Ag", "3a", 0, 0, 0], ["Nb", "3a", 0, 0, 0.0457], ["Nb", "3a", 0, 0, 0.5357], ["Nb", "3a", 0, 0, 0.6143], ["V", "3a", 0, 0, 0.1227], ["S", "3a", 0, 0, 0.1817], ["S", "3a", 0, 0, 0.223], ["S", "3a", 0, 0, 0.4371], ["S", "3a", 0, 0, 0.4751], ["S", "3a", 0, 0, 0.6913], ["S", "3a", 0, 0, 0.7325], ["S", "3a", 0, 0, 0.9275], ["S", "3a", 0, 0, 0.9683]], "relaxed_in": "r²SCAN+rVV10", "starting_structure": "a calculated one, made by putting other elements into a structure from the Materials Project or the Crystallography Open Database and relaxing it with the learned potential PET-OMat"}, "ground_state": {"method": "r²SCAN+rVV10", "program": "dft", "energy_above_hull_meV_per_atom": 46, "band_gap_eV": 0.0, "magnetic_order": "ferromagnetic", "kind_of_order_is_decided_in_this_method": false}, "notes_on_the_results": {"notes": ["Neither spin has a gap at the Fermi level in HSE06.", "The remaining notes are on the crystal's structure and ground state.", "The crystal's relaxation moved far from the starting structure.", "The magnetic order is undecided, since the lowest states are too close to rank with confidence.", "The Nb and V ions lie on a symmetry axis and, by a rough count from the net moment, may have their d level partly filled. Uniform strains that split it led to no clearly lower state, but no run started from a Jahn–Teller distortion that alternates from ion to ion. So r²SCAN+rVV10 could have missed a gap that needs such a distortion, or an order of the orbitals or charges."]}, "run_times": {"this_property": ["HSE06 single point with band energies, 2 runs (13 atoms, 64 k-points, bands at 6 k-points, spin-polarised): 87 s to 2.1 min each on 16 vCPUs (AMD EPYC).", "PBEsol+U single point, 3 runs (13 atoms, 25 k-points, spin-polarised): 38 s to 2.2 min each on 4 vCPUs, summing to 3.5 min.", "PBEsol+U search for the lowest filling of the orbitals (13 atoms, 25 k-points, spin-polarised, light settings): 4.0 min on 4 vCPUs (Intel Xeon).", "PBEsol+U single point, 2 runs (13 atoms, 25 k-points, spin-polarised): 13 to 23 s each on 4 vCPUs (AMD EPYC).", "Together these used 90 vCPU-minutes."]}}